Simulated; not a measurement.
{"formula": "Cs2NaVO4", "space_group": "P2_1/m", "property": "Seebeck coefficient against doping and temperature", "of": {"carriers": "electrons"}, "method": {"name": "Boltzmann equation at a constant relaxation time, on r²SCAN's bands with spin–orbit coupling", "program": "The DFT code and BoltzTraP2 26.3.1", "known_error": "In our only tests with gaps over 1 eV in r²SCAN, on three oxides and TiCoSb, whose gaps reach 2.2 eV, it fell short of all 14 measured coefficients, typically by a third. Our checks add no k-points between the lines that a note describes, so a value can occasionally be off by several times what they show, above all where many bands cross near an edge, as in a supercell."}, "notes": ["Each mass is that of one parabolic band with as many electrons and the same conductivity or Seebeck coefficient.", "The values without an axis are for grains of all orientations side by side. In so low a symmetry the axes are the conductivity's principal ones, which are found anew at each doping and temperature.", "While one sign of carrier conducts, the coefficient depends on how the relaxation time changes with energy, and not on its length. The second set of values has scattering in proportion to the density of states, which in doped crystals missed measurements by more, nearly always falling short, and sometimes had the wrong sign.", "Doping only moves the Fermi level in the static crystal's bands, which is crude at 10²¹ per cm³. Phonon drag and polarons are left out, and whether the crystal can be so doped or so heated isn't calculated.", "The remaining notes are on the crystal's structure and ground state.", "In a chromate or an alkali metal's vanadate, the gap in r²SCAN can be too wide, as four were by 15 to 23% in our tests."], "caution": "Some of these results are doubtful; see the notes after them.", "structure": {"cell": {"a": 6.054, "b": 6.164, "c": 8.32, "beta": 92.99}, "sites": [["Cs", "2e", 0.1545, 0.25, 0.1829], ["Cs", "2e", 0.6996, 0.25, 0.4883], ["Na", "2e", 0.6291, 0.25, 0.9743], ["V", "2e", 0.2063, 0.25, 0.7594], ["O", "2e", 0.1987, 0.25, 0.5538], ["O", "2e", 0.9403, 0.25, 0.8229], ["O", "4f", 0.3462, 0.0251, 0.8328]], "relaxed_in": "r²SCAN", "starting_structure": "a measured one from the Crystallography Open Database"}, "values": {"net_doping_per_cm3": [1e+18, 1e+19, 1e+20, 1e+21], "seebeck_coefficient_microvolt_per_K": {"300 K": [-682, -484, -288, -112], "600 K": [-762, -564, -366, -172], "900 K": [-800, -602, -403, -205]}, "seebeck_coefficient_with_scattering_by_density_of_states_microvolt_per_K": {"300 K": [-624, -426, -231, -52], "600 K": [-709, -511, -313, -118], "900 K": [-756, -558, -359, -161]}, "seebeck_coefficient_by_axis_microvolt_per_K": {"best conducting": {"300 K": [-681, -483, -288, -113], "600 K": [-762, -564, -366, -173], "900 K": [-799, -601, -403, -204]}, "second": {"300 K": [-681, -482, -287, -109], "600 K": [-761, -563, -365, -171], "900 K": [-801, -602, -404, -206]}, "third": {"300 K": [-686, -488, -292, -114], "600 K": [-764, -565, -367, -173], "900 K": [-800, -602, -404, -206]}}, "conductivity_over_relaxation_time_1e18_per_ohm_m_s": {"300 K": [0.008, 0.079, 0.78, 6.2], "600 K": [0.0044, 0.044, 0.44, 3.7], "900 K": [0.0027, 0.027, 0.27, 2.4]}, "conductivity_over_relaxation_time_by_axis_1e18_per_ohm_m_s": {"best conducting": {"300 K": [0.0097, 0.097, 0.95, 7.6], "600 K": [0.0054, 0.054, 0.53, 4.5], "900 K": [0.0033, 0.033, 0.32, 2.9]}, "second": {"300 K": [0.008, 0.08, 0.78, 6.2], "600 K": [0.0044, 0.044, 0.43, 3.6], "900 K": [0.0027, 0.027, 0.26, 2.4]}, "third": {"300 K": [0.0062, 0.062, 0.61, 4.9], "600 K": [0.0035, 0.035, 0.35, 2.9], "900 K": [0.0022, 0.022, 0.21, 1.9]}}, "fermi_level_above_the_conduction_band_bottom_eV": {"300 K": [-0.14, -0.08, -0.02, 0.06], "600 K": [-0.36, -0.24, -0.12, 0.01], "900 K": [-0.6, -0.42, -0.24, -0.06]}, "conductivity_mass_in_electron_masses": {"300 K": [3.5, 3.5, 3.6, 4.5], "600 K": [6.3, 6.4, 6.5, 7.6], "900 K": [10, 10, 11, 12]}, "seebeck_mass_in_electron_masses": {"300 K": [4.3, 4.3, 4.3, 4.1], "600 K": [4.0, 4.0, 4.0, 3.8], "900 K": [3.6, 3.6, 3.6, 3.4]}, "highest_power_factor_over_relaxation_time_1e10_W_per_m_K2_s": {"300 K": 9.1, "600 K": 11, "900 K": 10}, "doping_at_that_power_factor_per_cm3": {"300 K": 4e+20, "600 K": 8e+20, "900 K": 1e+21}, "seebeck_coefficient_at_that_power_factor_microvolt_per_K": {"300 K": -169, "600 K": -191, "900 K": -205}, "gap_of_these_bands_eV": 4.37}, "ground_state": {"method": "r²SCAN", "program": "dft", "energy_above_hull_meV_per_atom": 0, "magnetic_order": "none"}, "notes_on_the_results": {"notes": ["The bands have a gap of 4.37 eV, against a gap of 4.37 eV without spin–orbit coupling.", "Within 0.3 eV of their bottom, the conduction bands have minima at the zone-boundary point k = (0.5, 0.5, 0) (one valley, shared by 2 bands), at the zone-boundary point k = (0.5, 0, 0) (one valley, 0.20 eV higher) and at a point near k = (0.5, 0.2, −0.5) (2 valleys, 0.27 eV higher). Here k is in the reciprocal axes of the conventional cell. Valleys with a barrier of under 15 meV between them count as one. Where two bands cross, the interpolation can make the crossing look like a valley.", "The sums count the calculated bands' states within 1.2 eV of the band edges, with BoltzTraP2's limit on the Fermi function's argument (fd._FD_XMAX) set to 60. For the second set, our script finds the mean squared velocity at each energy in bins of 0.005 meV, on up to eight randomly shifted k-meshes.", "BoltzTraP2 interpolated the bands from 738 k-points that symmetry leaves distinct, and misses further points near the edges by about 1 meV. The crystal's lattice planes lie up to 8.3 Å apart, so each k-point near a band edge was put on a line of 16 across the zone, at right angles to those planes. As a check, the sums were repeated with lines of half as many, and with a Fourier series that is smoother from one line to the next, each time with other random shifts. That changes the given tables of Seebeck coefficients and conductivities by 1% or less, with a coefficient's size taken as at least 86 μV/K and at most 500.", "The highest power factor is sought among the dopings of 10¹⁷ to 10²¹ per cm³ that give the coefficient the carriers' own sign, and leave the Fermi level within 0.5 eV of the gap. At 900 K it is still rising at one of those limits."]}, "run_times": {"this_property": ["r²SCAN+SOC single point with band energies, 2 runs (16 atoms, 36 k-points): 26 s (bands at 42 k-points) and 69 s (bands at 106 k-points) on 16 vCPUs (Intel Xeon).", "r²SCAN+SOC single point with band energies, 3 runs (16 atoms, 36 k-points, bands at 212 k-points): 50 s to 3.6 min each on 16 vCPUs (Intel Xeon), summing to 5.3 min.", "BoltzTraP2, band interpolation and Boltzmann transport, 3 runs (16 atoms, 18 bands): from 20 s (378 irreducible k-points) to 22 s (738 irreducible k-points) on 4 vCPUs (Intel Xeon), summing to 62 s.", "BoltzTraP2, band interpolation and search for valleys (16 atoms, 18 bands, 108 irreducible k-points): 2 s on 4 vCPUs (AMD EPYC).", "Together these used 1.9 vCPU-hours."]}}